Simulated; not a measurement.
{"subject": "ZnO with In on 1.39% of the Zn sites (5.9×10²⁰ cm⁻³)", "series": ["Dopants on 1.39% of the Zn sites of ZnO (5.9×10²⁰ cm⁻³)", "In on Zn in ZnO"], "host": {"name": "ZnO", "space_group": "P6_3mc", "conventional_vectors_ang": {"a": [3.235, 0.0, 0.0], "b": [-1.618, 2.802, 0.0], "c": [0.0, 0.0, 5.212]}, "about": "Its lattice was relaxed beforehand in our DFT code, with r²SCAN.", "conduction_edge_at": "Γ", "valence_edge_at": "Γ"}, "cell": {"about": "One neutral dopant in a periodic cell with the undoped lattice, so the dopants form an ordered array, all of them substitutional, with no pairs, clusters or compensating defects. It doesn't show whether so much can be dissolved, or how much of it would be active in a real sample. In particular, one neutral dopant can't form a negative DX centre by taking another's electron.", "formula": "Zn71O72In", "nearest_dopants_apart_ang": 11.2, "vectors_ang": [[-9.706, -5.604, 0.0], [-9.706, 5.604, 0.0], [0.0, 0.0, -15.635]]}, "structure": {"method": "r²SCAN in VASP 6.6.1 (our patched build), on a k-mesh of 3×3×3, through Γ, with our own optimiser. PBEsol first relaxed 6 starts with no symmetry in a cell of 72 atoms: the dopant on its site, with its neighbours moved out or in, with a bond broken in either of two ways, and shaken. r²SCAN then relaxed the lowest few there, each with the symmetry that it nearly had, and the best once more with no symmetry and a bond stretched. The lowest, and up to three others that might be lower at this concentration, were then relaxed in this cell. A form with less symmetry is taken only if it's lower by about 0.03 eV. In r²SCAN, a dopant whose valence differs from the replaced atom's began with a moment, and unless one is given lost it, or was lower without it. A hybrid's own relaxation, which wasn't run, might trap a carrier that this leaves free.", "site": "Zn site, beside 4 O", "point_group": "3m", "keeps_the_site's_symmetry": true, "dopant's_move_ang": 0.03, "bonds_ang": ["O 2.061", "O 2.061", "O 2.061", "O 2.074"], "the_replaced_atom's_bonds_ang": ["O 1.971", "O 1.971", "O 1.971", "O 1.978"], "atoms_near_the_dopant_ang": ["In 0.000 0.000 0.000", "O -1.697 -0.980 -0.638", "O 0.000 1.960 -0.638", "O 1.697 -0.980 -0.638", "O 0.000 0.000 2.074", "O 0.000 0.000 -3.147", "Zn -1.656 -0.956 -2.653", "Zn 0.000 1.912 -2.653", "Zn 1.656 -0.956 -2.653", "Zn -1.657 -0.957 2.691", "Zn 0.000 1.914 2.691", "Zn 1.657 -0.957 2.691", "Zn -3.304 0.002 0.032", "Zn 1.650 -2.863 0.032", "Zn -1.650 -2.863 0.032", "Zn 1.654 2.861 0.032", "Zn -1.654 2.861 0.032", "Zn 3.304 0.002 0.032", "O 0.000 -3.714 -0.606", "O 3.217 1.857 -0.606", "O -3.217 1.857 -0.606", "O -3.232 -0.002 2.001", "O 1.618 -2.798 2.001", "O -1.618 -2.798 2.001", "O 1.614 2.800 2.001", "O -1.614 2.800 2.001", "O 3.232 -0.002 2.001"]}, "lattice_strain": {"method": "r²SCAN in VASP 6.6.1 (our patched build): the doped cell's stress, less the undoped cell's and corrected for the plane waves' cutoff and the forces left on its atoms, over the host's stiffness. This is the strain that would free the cell, to first order, averaged over the dopant's orientations. It includes the free carriers' own effect. The bands below are at the undoped lattice, and the gap's further change is the undoped host's under this strain, in r²SCAN.", "known_error": "Against measured lattices, for 17 dopants in Si, Ge, diamond, GaAs, GaSb and two oxides, the median error in the strain over the dopants' density was 0.25 Å³, or 9%, with every sign right, which passed our check. In those oxides, Nb's in SrTiO₃ was 1% too large, and Sn's in In₂O₃ 37% too small. It has no layered host.", "mean_linear_strain_percent": 0.194, "by_axis_percent": {"across c": 0.191, "along c": 0.2}, "linear_strain_over_the_dopants'_density_ang3": 3.3, "gap's_further_change_eV": -0.009}, "bands": {"method": "Each method is a self-consistent run in VASP 6.6.1 (our patched build) on the structure above, with a Gaussian smearing of 0.08 eV and no spin–orbit coupling. Our own script unfolds its orbitals by projecting them on the host's Bloch states. A doped cell's band edge is where most of the weight of the host's edge state has gone, so the dopant's own states may lie in the gap beyond it. Where the dopant splits degenerate states, an edge or valley is the mean of those that fold onto one k-point of the cell. Changes are from the same cell with no dopant, and an edge's own shift is against the mean potential at the cores of the host's atoms beyond the dopant's neighbours. A share on an atom is that of the weight within all the atoms' spheres. Carriers count as free where over half of their orbital (or 35%, if that gives a whole number of them) lies on the host's few states nearest the edge, or nearly all on its nearest dozen, and the edge itself holds some. Two filled orbitals that share one such state evenly count as one. The plane waves reach 430 eV, with the PAW files In_d_GW, O_GW and Zn_GW. The undoped host's Fermi surface for that many carriers comes from fine k-meshes of its primitive cell, in the same method, at 0 K, and gives the rigid bands' values. The unfolded band's shift and slope at one pair of k-points then give the values with the dopant, and those with the same carriers in a uniform background in its place. Those points lie away from the array's Bragg planes, on HSE06's surface for the nearest of 0.5, 1, 2 or 3 carriers in the cell. An ordered array also slows an orbital just by mixing in the host's states that it folds nearby, as a random alloy wouldn't. So the slope is divided by that which the same mixture of up to 14 of the nearest would have in the rigid bands. The Fermi level and the edges keep the array's repulsion between those states, except among nearly level ones, whose mean is taken. The optical mass is ne²/ε₀ωp², with ωp unscreened, so a measured plasma edge lies lower by about √ε∞. It has no enhancement by phonons. None of these functionals has the carriers' dynamical screening, which narrows a real doped crystal's gap, and only the hybrid has part of their exchange. The absorption edge is the lowest vertical transition that the carriers don't block, whether or not it's allowed, with no excitons or band tails. The band that holds no carriers is taken to shift as its edge does. The array folds host states near the conduction edge onto each other, and the dopant's self-consistent potential mixes them. The scattering potential is the root-mean-square matrix element between those that first become nearly level, about 0.54 eV from the edge and 0.40 Å⁻¹ apart, times the cell's volume. Where a second band is nearly level at the same wavevector, the mean includes the element with it too, which may be zero by symmetry. In the Born approximation the rate of scattering between them goes as its square. It isn't a mobility, and says nothing of scattering between other states. It's left out where the dopant mixes them strongly with further levels.", "known_error": "The masses missed our check against measured plasma energies: for 10 pairs of host and dopant, HSE06's median error was 32%, and the meta-GGAs' 19 to 34%. In HSE06, Mo in In₂O₃ got no mass, and counts as a miss. P in Ge was within 1%, Sn in In₂O₃ about 10% too light, C in GaAs 45% too heavy, and Nb in SrTiO₃ 65% too light. Two labs' masses for Al in ZnO themselves differ by a factor of 1.8. The rise of the absorption edge, or of the Fermi level over the valence edge, missed our check: for 10 donors in oxides and GaN, HSE06's was always above the measured one, by a median of 0.24 eV, or 82%, and the meta-GGAs' by 0.23 to 0.29 eV. It had the right order in 39 of the 41 pairs of one lab's samples that differ by over 0.05 eV. The gap's narrowing by carriers missed our check: for Si in β-Ga₂O₃ and Zn in GaAs, HSE06 gave only about 12% of that inferred from measurements, and the meta-GGAs about 5%. In our tests on F in ZnO and Al in Si, a cutoff of 620 eV with finer grids moved the meta-GGAs' change of gap, Fermi level and mass by at most 1%. For Al in 54 atoms of Si, a finer k-mesh moved HSE06's by 3%, 1% and under 1%. The array's shape matters. For 147 dopants in two shapes of cell, scaled to one concentration, r²SCAN's change of gap differed by a median of 0.012 eV (28% of it), and for one in ten by over 0.04 eV, or more than its own size. Between two shapes of cell, for 120 donors and acceptors in r²SCAN, the dopant's effect on the Fermi level differed by a median of 0.006 eV (2% of its depth), and for one in ten by over 0.04 eV (9%). Its effect on the mass differed by under 4% of the mass for nine in ten.", "r²SCAN, a meta-GGA": {"k_mesh": "3×3×3, through Γ", "spin": "It was run without spin.", "outcome": "Each dopant gives 1 free electron to the host's conduction band, or 5.9×10²⁰ cm⁻³.", "undoped_gap_eV": 1.232, "gap_change_eV": -0.07, "conduction_edge": {"shift_eV": -0.084, "weight_kept_percent": 98, "on_the_dopant_percent": 3.7}, "valence_edge": {"shift_eV": -0.014, "weight_kept_percent": 98, "on_the_dopant_percent": 0.0, "split_between": [{"shift_eV": -0.249, "weight_percent": 9}, {"shift_eV": 0.01, "weight_percent": 88}]}, "free_electrons": {"with_the_dopant": {"fermi_level_above_the_conduction_edge_eV": 0.855, "fermi_level_above_the_valence_edge_eV": 2.018, "absorption_edge's_rise_eV": 0.872, "optical_mass_in_electron_masses": 0.4, "unscreened_plasma_energy_eV": 1.42}, "undoped_in_a_uniform_background": {"gap_change_eV": -0.012, "fermi_level_above_the_conduction_edge_eV": 0.872, "absorption_edge's_rise_eV": 0.946, "optical_mass_in_electron_masses": 0.395, "unscreened_plasma_energy_eV": 1.43}, "undoped_with_rigid_bands": {"fermi_level_above_the_conduction_edge_eV": 0.869, "absorption_edge's_rise_eV": 0.955, "optical_mass_in_electron_masses": 0.395, "optical_mass_by_axis": {"across c": 0.401, "along c": 0.384}, "unscreened_plasma_energy_eV": 1.43, "states_at_the_fermi_level_per_eV_cm3": 1.4e+21}, "rigid_bands'_change_with_spin_orbit_coupling": {"fermi_level's_depth_eV": 0.0, "optical_mass_percent": 0}}, "band_at_the_fermi_surface": {"slope_over_the_undoped_band's": 0.99, "with_only_the_seven_nearest_put_down_to_the_array": 0.98, "with_the_array's_own_slowing": 0.95, "weight_kept_percent": 95, "on_the_dopant_percent": 4.9, "mostly_in_its_shell": "s", "on_the_replaced_atom_when_undoped_percent": 0.6}, "scattering_potential_for_electrons_eV_ang3": 140.0}, "TASK, a meta-GGA made for band gaps": {"k_mesh": "3×3×3, through Γ", "spin": "It was run without spin.", "outcome": "Each dopant gives 1 free electron to the host's conduction band, or 5.9×10²⁰ cm⁻³.", "undoped_gap_eV": 2.066, "gap_change_eV": -0.103, "conduction_edge": {"shift_eV": -0.116, "weight_kept_percent": 98, "on_the_dopant_percent": 4.0}, "valence_edge": {"shift_eV": -0.013, "weight_kept_percent": 98, "on_the_dopant_percent": 0.0, "split_between": [{"shift_eV": -0.255, "weight_percent": 8}, {"shift_eV": 0.009, "weight_percent": 89}]}, "free_electrons": {"with_the_dopant": {"fermi_level_above_the_conduction_edge_eV": 0.769, "fermi_level_above_the_valence_edge_eV": 2.732, "absorption_edge's_rise_eV": 0.755, "optical_mass_in_electron_masses": 0.403, "unscreened_plasma_energy_eV": 1.42}, "undoped_in_a_uniform_background": {"gap_change_eV": -0.029, "fermi_level_above_the_conduction_edge_eV": 0.793, "absorption_edge's_rise_eV": 0.852, "optical_mass_in_electron_masses": 0.397, "unscreened_plasma_energy_eV": 1.43}, "undoped_with_rigid_bands": {"fermi_level_above_the_conduction_edge_eV": 0.789, "absorption_edge's_rise_eV": 0.877, "optical_mass_in_electron_masses": 0.398, "optical_mass_by_axis": {"across c": 0.404, "along c": 0.386}, "unscreened_plasma_energy_eV": 1.43, "states_at_the_fermi_level_per_eV_cm3": 1.4e+21}}, "band_at_the_fermi_surface": {"slope_over_the_undoped_band's": 0.99, "with_only_the_seven_nearest_put_down_to_the_array": 0.98, "with_the_array's_own_slowing": 0.94, "weight_kept_percent": 93, "on_the_dopant_percent": 5.8, "mostly_in_its_shell": "s", "on_the_replaced_atom_when_undoped_percent": 0.7}, "scattering_potential_for_electrons_eV_ang3": 180.0}, "LAK, a meta-GGA made for gaps and bonding": {"k_mesh": "3×3×3, through Γ", "spin": "It was run without spin.", "outcome": "Each dopant gives 1 free electron to the host's conduction band, or 5.9×10²⁰ cm⁻³.", "undoped_gap_eV": 1.463, "gap_change_eV": -0.065, "conduction_edge": {"shift_eV": -0.08, "weight_kept_percent": 98, "on_the_dopant_percent": 3.9}, "valence_edge": {"shift_eV": -0.015, "weight_kept_percent": 98, "on_the_dopant_percent": 0.0, "split_between": [{"shift_eV": -0.251, "weight_percent": 9}, {"shift_eV": 0.01, "weight_percent": 88}]}, "free_electrons": {"with_the_dopant": {"fermi_level_above_the_conduction_edge_eV": 0.818, "fermi_level_above_the_valence_edge_eV": 2.216, "absorption_edge's_rise_eV": 0.839, "optical_mass_in_electron_masses": 0.403, "unscreened_plasma_energy_eV": 1.42}, "undoped_in_a_uniform_background": {"gap_change_eV": -0.004, "fermi_level_above_the_conduction_edge_eV": 0.836, "absorption_edge's_rise_eV": 0.918, "optical_mass_in_electron_masses": 0.398, "unscreened_plasma_energy_eV": 1.43}, "undoped_with_rigid_bands": {"fermi_level_above_the_conduction_edge_eV": 0.835, "absorption_edge's_rise_eV": 0.921, "optical_mass_in_electron_masses": 0.398, "optical_mass_by_axis": {"across c": 0.403, "along c": 0.388}, "unscreened_plasma_energy_eV": 1.43, "states_at_the_fermi_level_per_eV_cm3": 1.4e+21}}, "band_at_the_fermi_surface": {"slope_over_the_undoped_band's": 0.99, "with_only_the_seven_nearest_put_down_to_the_array": 0.98, "with_the_array's_own_slowing": 0.95, "weight_kept_percent": 94, "on_the_dopant_percent": 5.2, "mostly_in_its_shell": "s", "on_the_replaced_atom_when_undoped_percent": 0.7}, "scattering_potential_for_electrons_eV_ang3": 150.0}, "no_result": {"HSE06": "It wasn't run in this cell."}, "agreement": "The methods agree on the number of free carriers. At the undoped lattice the gap narrows in r²SCAN, TASK and LAK. Against the rigid bands', the optical mass changes by no more than 8% in r²SCAN, TASK and LAK."}, "run_times": ["PBEsol relaxation of a doped cell in VASP, 6 runs (72 atoms): 378 to 719 s each on 8 vCPUs (AMD EPYC, Intel Xeon).", "r²SCAN relaxation of a doped cell in VASP, 4 runs (72 to 144 atoms): 1,307 to 5,049 s each on 32 vCPUs (AMD EPYC, Intel Xeon).", "r²SCAN bands of the doped cell in VASP (144 atoms): 3,147 s on 32 vCPUs (AMD EPYC).", "r²SCAN bands of the undoped cell in VASP (144 atoms): 1,694 s on 32 vCPUs (AMD EPYC).", "r²SCAN bands of the undoped cell with carriers in a uniform background in VASP (144 atoms): 1,873 s on 32 vCPUs (Intel Xeon).", "TASK bands of the doped cell in VASP (144 atoms): 3,515 s on 32 vCPUs (Intel Xeon).", "TASK bands of the undoped cell in VASP (144 atoms): 2,910 s on 32 vCPUs (Intel Xeon).", "TASK bands of the undoped cell with carriers in a uniform background in VASP (144 atoms): 2,340 s on 32 vCPUs (AMD EPYC).", "LAK bands of the doped cell in VASP (144 atoms): 2,046 s on 32 vCPUs (AMD EPYC).", "LAK bands of the undoped cell in VASP (144 atoms): 3,335 s on 32 vCPUs (AMD EPYC).", "LAK bands of the undoped cell with carriers in a uniform background in VASP (144 atoms): 2,055 s on 32 vCPUs (AMD EPYC).", "r²SCAN stress of the doped cell in VASP (144 atoms): 3,340 s on 32 vCPUs (AMD EPYC).", "r²SCAN stress of the undoped cell in VASP (144 atoms): 1,878 s on 32 vCPUs (Intel Xeon)."]}